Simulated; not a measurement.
{"formula": "SrGe2", "space_group": "P-3m1", "property": "relaxed structure and ground state", "method": {"name": "revPBE", "program": "dft", "in_general": "The crystal is relaxed with density functional theory in a plane-wave PAW code, using revPBE, a GGA functional, with spin. DFT starts from a learned potential's guess (PET-MAD or PET-OMat) where that lies near the starting structure, and from the starting structure too where the guess goes far. A few collinear magnetic orders are tried wherever a moment survives, and the relaxation keeps the starting symmetry unless such an order lowers it. All this is at 0 K, for perfectly ordered crystals, without zero-point energy, spin–orbit coupling, a Hubbard U or long-range dispersion forces."}, "values": {"volume_Å3_per_atom": 26.72, "density_g_per_cm3": 4.82, "formation_energy_eV_per_atom": -0.472, "band_gap_eV": 0.0, "magnetic_order": "none"}, "structure": {"cell": {"a": 4.201, "c": 5.244}, "sites": [["Sr", "1a", 0, 0, 0], ["Ge", "2d", "1/3", "2/3", 0.404]], "relaxed_in": "revPBE", "starting_structure": "a measured one from the Crystallography Open Database", "before_relaxation": {"space_group": "P-3m1", "cell": {"a": 4.104, "c": 5.165}, "sites": [["Sr", "1a", 0, 0, 0], ["Ge", "2d", "1/3", "2/3", 0.406]]}}, "measured": ["Measured at an unlisted temperature: a = 4.104 Å and c = 5.165 Å (Zeitschrift für Naturforschung B 34, 524, 1979; COD 7221212). That crystal was made under high pressure. The relaxed volume is 6.4% larger. In the measured cell, the relaxed fractional coordinates put every atom within 0.01 Å of its measured place."], "notes_on_the_results": {"notes": ["Relaxed SrGe₂: space group P-3m1, 3 atoms in the primitive cell, 26.72 Å³ per atom, 4.82 g/cm³", "Neighbours: Sr has 6 Ge at 3.22 Å [octahedron, angles 81 to 99°]. Ge has 3 Ge at 2.63 Å and 3 Sr at 3.22 Å.", "Formation energy: −0.472 eV per atom, from fcc Sr (space group Fm-3m, ferromagnetic in revPBE, unlike the real metal) and Ge (space group Fd-3m).", "Magnetism: no moments survive from a start with parallel spins.", "Band gap (revPBE): none, as the valence and conduction bands overlap, by at least 0.29 eV. The density of states at the Fermi level, averaged over about 0.1 eV, is 0.13 per eV per atom."]}, "run_times": {"this_calculation": ["revPBE single point, 3 runs (3 atoms): from 4 s (525 k-points, light settings) to 5 s (525 k-points, spin-polarised, light settings) on 4 vCPUs (Intel Xeon), summing to 14 s.", "revPBE relaxation (3 atoms, 486 k-points, 6 steps): 7 s on 4 vCPUs (Intel Xeon).", "revPBE relaxation (3 atoms, 3,159 k-points, 4 steps): 6 s on 16 vCPUs (AMD EPYC).", "revPBE single point with band energies, 4 runs (3 atoms, 800 k-points): from 6 s (bands at 31 k-points) to 14 s (bands at 886 k-points) on 4 vCPUs, summing to 36 s.", "Together these used 5.4 vCPU-minutes."]}}